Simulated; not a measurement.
{"formula": "MgZrRhAl", "space_group": "F-43m", "property": "band gap", "method": {"name": "HSE06, without phonons or spin–orbit coupling, but for the values that name the coupling", "program": "dft", "known_error": "In our tests on 13 compounds of Ru, Rh or Os without moments, to which it gave under 2.3 eV, HSE06's gap was always wider than the measured one, by 0.35 eV on average."}, "structure": {"cell": {"a": 6.43}, "sites": [["Mg", "4a", 0, 0, 0], ["Zr", "4c", 0.25, 0.25, 0.25], ["Rh", "4b", 0.5, 0.5, 0.5], ["Al", "4d", 0.75, 0.75, 0.75]], "relaxed_in": "r²SCAN", "starting_structure": "a calculated one from the Open Quantum Materials Database"}, "values": {"band_gap_eV": 0.92, "gap_type": "indirect", "valence_top_at": "L", "conduction_bottom_at": "X", "least_direct_gap_eV": 1.62, "least_direct_gap_at": "X", "band_gap_with_spin_orbit_eV": 0.92}, "ground_state": {"method": "r²SCAN", "program": "dft", "energy_above_hull_meV_per_atom": 53, "band_gap_eV": 0.72, "magnetic_order": "none"}, "notes_on_the_results": {"notes": ["Spin–orbit coupling doesn't change the gap in r²SCAN on this structure, and so is taken not to change HSE06's."]}, "run_times": {"this_property": ["HSE06 single point with band energies (4 atoms, 6×6×6 k-mesh, bands at 1 k-point): 8 s on 16 vCPUs (AMD EPYC).", "r²SCAN+SOC single point with band energies (4 atoms, 6×6×6 k-mesh, with a search for the band edges over many further k-points): 12 s on 4 vCPUs (AMD EPYC).", "Together these used 2.9 vCPU-minutes.", "Of these, the runs added for a study of the band edges with spin–orbit coupling (methods run: r²SCAN+SOC) used 48 vCPU-seconds.", "A calculation may also rest on runs that weren't added for it."]}}